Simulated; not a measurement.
{"reaction": "[In(H₂O)₆]³⁺ + F⁻ ⇌ [InF(H₂O)₅]²⁺ + H₂O", "what": "Binding of F⁻, to give In(III) with 1 × fluoride, at a net charge of +2", "ligand": {"name": "fluoride", "as_a_neutral_molecule": "HF", "SMILES_without_its_movable_protons,_and_with_its_donors_numbered": "[F-:1]"}, "about": "An equilibrium in water at 25 °C and infinite dilution, of the sort that decides what wet etches, cleans and polishes dissolve and keep in solution. A complex here has one central atom, and is given in its lowest form found, with whatever number of bound waters that has. Ions and ligands are crossed to fill series, so many of these species would really precipitate, polymerise or react further, or form too slowly to be seen, and none of that is considered.", "series": ["Binding of F⁻, to give M(III) with 1 × fluoride, at a net charge of +2", "Binding of L, with a charge of −1, to give In(III) with 1 × L, at a net charge of +2", "Binding of F⁻, to give In(III) with n × fluoride, at a net charge of +3 − n"], "method": {"solvent": "There are two models of the water, both inside a continuum. The fuller one gives each solute 12 explicit outer waters, beyond any that are bound to its centre. The other has no outer waters. The continuum has no hydrogen bonds, and hydrates small or highly charged ions too weakly, so without outer waters a reaction that neutralises charge is often too favourable by many powers of ten.", "structures": "The learned potential OrbMol-v2, with a cheap continuum and corrections from DFT, searched the number of bound waters, the donors, the protons' places, the shape and the conformation. The lowest forms were then relaxed in B3LYP-D4 by PySCF, in C-PCM water with SMD's radii, with def2-SVP on H to F, def2-TZVP on heavier atoms (less the main groups' f functions), and diffuse functions on N, chalcogens and halogens. They were ranked by their free energy in ωB97M-V, the main method, less 8 kJ/mol for each bound water, which is our estimate of its gain from outer waters. The lowest was given outer waters, as were any close second and any likely form with one or two more bound waters, which may last only among outer ones. The lowest of those was then taken, by that method and the potential's vibrations, or by DFT's own where those were in doubt. It's used in every method. The model with no outer waters uses the form from which that cluster was begun, which needn't be its own lowest. Except under its clusters, a species is described below as it is with no outer waters.", "outer_waters": "The learned potential searched about 250 arrangements of the outer waters on that form, and B3LYP-D4 relaxed the whole of the likeliest cluster in which the solute keeps its protons and ligands. Its vibrations are from one-sided differences of DFT's forces, less the potential's estimate of their anharmonic error. A solute X has the chemical potential of X(H₂O)₁₂, less that of (H₂O)₁₂ at a twelfth of the liquid's concentration. One minimum so stands for the liquid's many arrangements. Bound waters may come off as it relaxes, which leaves more than 12 outer ones, and those further ones are subtracted at water's own chemical potential. The solute's conformation isn't searched again among the waters, so it may keep an inner hydrogen bond that they would really open. A free ligand, or an ion with only water's ligands, usually has the mean of two or three independent searches. Any CCSD(T) value with outer waters is ωB97M-V's, plus what CCSD(T) changes in the reaction without them, in which each proton is for this counted as H₃O⁺ less H₂O. There is none if a species has another form among the waters.", "free_energies": "All methods share the terms for nuclear motion: a rigid rotor with B3LYP-D4's unscaled harmonic vibrations, from differences of its forces, with Grimme's free-rotor entropy for modes under about 100 cm⁻¹. Small imaginary wavenumbers, which waters' nearly free turns often give, count as real. The terms include the spin's multiplicity and the symmetry number, which for a complex and its clusters is that of its donors on the nearest ideal polyhedron, halved if it's chiral and its ligand isn't. A linear complex has the whole molecule's, if that is larger. Other forms, conformers and orbital degeneracy aren't counted. Solutes are at 1 mol/L, and water is the pure liquid.", "energies": "Final energies are single points by PySCF, in the def2-TZVPD basis with density fitting, in SMD's continuum of water at 25 °C, with SMD18's radii for Br and I and at least 2 Å for each metal. Elements past Kr have def2's scalar-relativistic core potentials, and there is no other relativity, no spin–orbit coupling and no counterpoise correction. The second continuum is C-PCM, with 1.2 times the van der Waals radii (1.32 Å for H, and at least 2.4 Å for metals) and no surface tensions. The values in a vacuum are on the same structures. There most ions with two or more negative charges don't bind their last electrons, which only the basis holds in. CCSD(T) is a composite estimate of its basis limit in a vacuum, with ωB97M-V's solvation energy added: Hartree–Fock in quadruple zeta, MP2's correlation extrapolated from triple and quadruple zeta (both by PySCF), and Psi4's DLPNO-CCSD(T) less its local MP2 in triple zeta, with its normal cut-offs, but for a tight one on pairs and looser ones on triples. The bases are jun-cc-pV(n+d)Z for H, B to F and Al to Cl, cc-pwCVnZ for the d block, and aug-cc-pwCVnZ less its highest diffuse shell for the heavier p block, with core potentials from Cu on. The d block's outer cores and the heavier p block's d shells are correlated, and other cores are frozen. On 14 small reactions of ours, the local approximation was 0.014 eV (0.6% of their mean size) from canonical CCSD(T) on average, and at most 0.04 eV (3%), and bound every complex a little too weakly.", "water": "With outer waters, a water molecule's chemical potential is the step from (H₂O)₁₂ to (H₂O)₁₃, by the means of about 16 searches of each. Without them, it's that of one molecule in the continuum, at 55.34 mol/L.", "properties": "Charges, spins and Wiberg's bond orders are of ωB97M-V's orbitals in SMD, in intrinsic atomic orbitals that are built on the free atoms' Hartree–Fock orbitals. The frontier levels are that calculation's too, where the lowest empty one is often a diffuse state, and the dipole is about the centre of mass.", "tests": "Of 464 species that were searched again with twice the starts, 13 came out over 14 kJ/mol lower with outer waters, which is 2.5 powers of ten in a constant, and 13 as much higher. The largest fall was 25 kJ/mol. Of 925 searches of outer waters on ions that had several, 1 ended over 25 kJ/mol above their middle one, or the lower of two. Such a stray is left out, but wouldn't be noticed in a complex with a ligand, which nearly always has only one. In 189 reactions with no outer waters, ωB97M-V/def2-QZVPPD was 2.9 kJ/mol from the main method on average (4.2% of their free energies' mean size). In 189 reactions with no outer waters, ωB97M-V by Psi4 was 0.9 kJ/mol from the main method on average (1.3% of their free energies' mean size).", "runs": "The runs below include those on rival forms, whose warnings needn't apply to the forms that are used."}, "results": [{"model": "with 12 outer waters", "equation": "[In(H₂O)₆]³⁺ + F⁻ ⇌ [InF(H₂O)₅]²⁺ + H₂O", "known_error": "Against 553 binding constants that were measured, or follow from measured constants, ωB97M-V's values with 12 outer waters were 2.5 powers of ten off on average (50% of their mean size), with a mean error of +1.8. The other methods' average misses were: PBE0-D3(BJ) 3.3, r²SCAN-D4 2.9, CCSD(T) 2.5 (on 131). Between like-charged cases that differ only in the ion or the ligand, the 2741 changes were off by 67% of their measured mean size, and 92% of the 1754 of a power of ten or more had the right sign. Within one oxidation state, the 2708 changes were off by 67% of their measured mean size, and 92% of the 1736 of a power of ten or more had the right sign. The check of ωB97M-V, whose marks were 2 powers of ten, 50% and 85%, was missed. For the 270 with a ligand that we class, like this one, as binding by one donor, the mean error was +0.3, with a standard deviation of 1.9. For the 51 with this case's charges, the mean error was +0.3, with a standard deviation of 2.1. For the 17 with this ion, the mean error was +0.4, with a standard deviation of 2.4. For the 44 with this ligand, the mean error was +0.1, with a standard deviation of 1.5.", "scatter": "Independent searches of one solute's outer waters scatter by about 6 kJ/mol, which here is a standard deviation of about 1.4 in the value.", "log₁₀ K of binding": {"ωB97M-V": 5.2, "PBE0-D3(BJ)": 4.9, "r²SCAN-D4": 5.2, "CCSD(T)": 7.2}, "agreement": "The 4 methods agree in sign, and span 2.3, or 44% of ωB97M-V's value. They share the structures and the model of the water, whose errors aren't in that spread."}, {"model": "with no outer waters", "equation": "[In(H₂O)₆]³⁺ + F⁻ ⇌ [InF(H₂O)₅]²⁺ + H₂O", "known_error": "Against 553 binding constants that were measured, or follow from measured constants, ωB97M-V's values with no outer waters were 9.3 powers of ten off on average (185% of their mean size), with a mean error of +9.3. The other methods' average misses were: PBE0-D3(BJ) 10.0, r²SCAN-D4 10.1, LC-ωPBE-D3(BJ) 10.4, CCSD(T) 9.1 (on 188). Between like-charged cases that differ only in the ion or the ligand, the 2741 changes were off by 121% of their measured mean size, and 93% of the 1754 of a power of ten or more had the right sign. Within one oxidation state, the 2708 changes were off by 120% of their measured mean size, and 93% of the 1736 of a power of ten or more had the right sign. The check of ωB97M-V, whose marks were 2 powers of ten, 50% and 85%, was missed. For the 270 with a ligand that we class, like this one, as binding by one donor, the mean error was +6.9, with a standard deviation of 5.1. For the 51 with this case's charges, the mean error was +10.5, with a standard deviation of 5.4. For the 17 with this ion, the mean error was +11.2, with a standard deviation of 5.1. For the 44 with this ligand, the mean error was +14.4, with a standard deviation of 3.7.", "log₁₀ K of binding": {"ωB97M-V": 21.0, "PBE0-D3(BJ)": 21.0, "r²SCAN-D4": 22.3, "LC-ωPBE-D3(BJ)": 20.3, "CCSD(T)": 23.0}, "agreement": "The 5 methods agree in sign, and span 2.7, or 13% of ωB97M-V's value. They share the structures and the model of the water, whose errors aren't in that spread.", "in_another_continuum": {"ωB97M-V in C-PCM": 26.7}}], "free_energy's_parts_kJ_per_mol": {"ωB97M-V energy in a vacuum": -1351.2, "ωB97M-V SMD solvation": 1240.9, "B3LYP-D4 nuclear motion, with spin and symmetry": -9.7, "total with no outer waters": -120.1, "ωB97M-V change to the model with outer waters": 90.2, "total with 12 outer waters": -29.9}, "species": [{"species": "[In(H₂O)₆]³⁺", "spin": "singlet", "coordination_number": 6, "shape": "octahedral", "bonds_to_the_centre": [{"donor": "H₂O", "B3LYP-D4_lengths_Å": [2.191, 2.192, 2.193, 2.193, 2.197, 2.199], "ωB97M-V_bond_orders": [0.33, 0.33, 0.33, 0.33, 0.33, 0.33]}], "ωB97M-V_charges_e": {"In": 1.79, "H₂O, on average": 0.2}, "most_positive_proton": {"on": "O", "ωB97M-V_charge_e": 0.451, "B3LYP-D4_bond_length_Å": 0.974}, "ωB97M-V_levels_eV": {"highest filled": -13.05, "lowest empty": -0.287}, "ωB97M-V_dipole_D": 6.04, "ωB97M-V_SMD_solvation_energy_kJ_per_mol": -1974.4, "CCSD_T1_diagnostic": 0.0109, "B3LYP-D4_zero_point_energy_kJ_per_mol": 389.9, "symmetry_number": 24, "searched": {"relaxations by the learned potential": 264, "constitutions ranked by DFT": 9, "forms that DFT began to relax": 6}, "other_forms": [{"form": "[In(H₂O)₇]³⁺", "spin": "singlet", "shape": "capped trigonal prismatic", "donors": {"H₂O": 7}, "free_energy_above_it_with_no_outer_waters_kJ_per_mol": {"ωB97M-V": 15.3, "PBE0-D3(BJ)": 21.7, "r²SCAN-D4": 11.4, "LC-ωPBE-D3(BJ)": 23.9}}, {"form": "[In(H₂O)₈]³⁺", "spin": "singlet", "shape": "square antiprismatic", "donors": {"H₂O": 8}, "free_energy_above_it_with_no_outer_waters_kJ_per_mol": {"ωB97M-V": 23.5, "PBE0-D3(BJ)": 35.5, "r²SCAN-D4": 18.6, "LC-ωPBE-D3(BJ)": 40.1}}], "forms_compared_with_outer_waters": {"about": "Each is from its own search, and as DFT left it. Their free energies are by ωB97M-V and the learned potential's vibrations, and are unsure by about 10 kJ/mol. ", "forms": [{"form": "[In(H₂O)₆]³⁺", "spin": "singlet", "shape": "octahedral", "donors": {"H₂O": 6}, "free_energy_kJ_per_mol": 0}, {"form": "[In(H₂O)₈]³⁺", "spin": "singlet", "shape": "dodecahedral", "donors": {"H₂O": 8}}]}, "its_clusters_with_outer_waters": [{"hydrogen_bonds_given_to_the_outer_waters": 12, "hydrogen_bonds_taken_from_them": 3, "ωB97M-V_charge_on_them_e": 0.91, "B3LYP-D4_bonds_to_the_centre_Å": {"H₂O": [2.196, 2.199, 2.2, 2.203, 2.204, 2.215]}, "ωB97M-V_chemical_potential_less_that_with_no_outer_waters_kJ_per_mol": -68.6}, {"hydrogen_bonds_given_to_the_outer_waters": 12, "hydrogen_bonds_taken_from_them": 2, "ωB97M-V_charge_on_them_e": 0.98, "B3LYP-D4_bonds_to_the_centre_Å": {"H₂O": [2.168, 2.185, 2.198, 2.198, 2.219, 2.233]}, "ωB97M-V_chemical_potential_less_that_with_no_outer_waters_kJ_per_mol": -74.7}]}, {"species": "F⁻", "spin": "singlet", "ωB97M-V_most_negative_donor's_charge_e": -1.0, "ωB97M-V_levels_eV": {"highest filled": -10.196, "lowest empty": 3.901}, "ωB97M-V_dipole_D": 0.0, "ωB97M-V_SMD_solvation_energy_kJ_per_mol": -358.7, "CCSD_T1_diagnostic": 0.0207, "B3LYP-D4_zero_point_energy_kJ_per_mol": 0.0, "symmetry_number": 1, "its_clusters_with_outer_waters": [{"hydrogen_bonds_given_to_the_outer_waters": 0, "hydrogen_bonds_taken_from_them": 5, "ωB97M-V_charge_on_them_e": -0.36, "ωB97M-V_chemical_potential_less_that_with_no_outer_waters_kJ_per_mol": -73.5}, {"hydrogen_bonds_given_to_the_outer_waters": 0, "hydrogen_bonds_taken_from_them": 4, "ωB97M-V_charge_on_them_e": -0.35, "ωB97M-V_chemical_potential_less_that_with_no_outer_waters_kJ_per_mol": -68.4}, {"hydrogen_bonds_given_to_the_outer_waters": 0, "hydrogen_bonds_taken_from_them": 4, "ωB97M-V_charge_on_them_e": -0.33, "ωB97M-V_chemical_potential_less_that_with_no_outer_waters_kJ_per_mol": -70.5}]}, {"species": "[InF(H₂O)₅]²⁺", "spin": "singlet", "coordination_number": 6, "shape": "octahedral", "opposite_each_other": ["F and H₂O", "H₂O and H₂O", "H₂O and H₂O"], "bonds_to_the_centre": [{"donor": "F", "B3LYP-D4_lengths_Å": [2.023], "ωB97M-V_bond_orders": [0.49]}, {"donor": "H₂O", "B3LYP-D4_lengths_Å": [2.214, 2.216, 2.218, 2.223, 2.225], "ωB97M-V_bond_orders": [0.31, 0.3, 0.31, 0.3, 0.3]}], "ωB97M-V_charges_e": {"In": 1.75, "F": -0.7, "H₂O, on average": 0.19}, "most_positive_proton": {"on": "O", "ωB97M-V_charge_e": 0.448, "B3LYP-D4_bond_length_Å": 0.974}, "ωB97M-V_levels_eV": {"highest filled": -12.673, "lowest empty": -0.141}, "ωB97M-V_dipole_D": 15.17, "ωB97M-V_SMD_solvation_energy_kJ_per_mol": -1061.4, "CCSD_T1_diagnostic": 0.0127, "B3LYP-D4_zero_point_energy_kJ_per_mol": 327.0, "symmetry_number": 4, "searched": {"relaxations by the learned potential": 264, "constitutions ranked by DFT": 14, "forms that DFT began to relax": 7}, "other_forms": [{"form": "[InF(H₂O)₆]²⁺", "spin": "singlet", "shape": "pentagonal bipyramidal", "donors": {"F": 1, "H₂O": 6}, "free_energy_above_it_with_no_outer_waters_kJ_per_mol": {"ωB97M-V": 19.5, "PBE0-D3(BJ)": 25.2, "r²SCAN-D4": 16.4, "LC-ωPBE-D3(BJ)": 28.0}}, {"form": "[InF(H₂O)₇]²⁺", "spin": "singlet", "shape": "dodecahedral", "donors": {"F": 1, "H₂O": 7}, "free_energy_above_it_with_no_outer_waters_kJ_per_mol": {"ωB97M-V": 33.0, "PBE0-D3(BJ)": 45.5, "r²SCAN-D4": 26.7, "LC-ωPBE-D3(BJ)": 49.9}}], "B3LYP-D4_harmonic_wavenumbers_cm⁻¹": "97i 79i 36 62 70 80 84 91 113 114 120 126 135 142 304 310 360 366 378 459 469 474 481 484 504 651 653 655 656 660 1573 1575 1578 1580 1583 3717 3718 3719 3721 3724 3792 3792 3792 3793 3794", "B3LYP-D4_atoms_Å": "In 0.000 0.000 0.000; F 1.336 1.261 -0.849; O -0.726 -0.709 -1.972; O -1.589 1.556 0.084; O 0.671 0.477 2.055; O -1.436 -1.389 0.957; O 1.436 -1.697 -0.006; H -0.665 -0.059 -2.695; H -1.642 -1.039 -1.981; H -1.931 1.749 0.975; H -2.369 1.371 -0.470; H 1.046 1.367 2.177; H 0.000 0.365 2.752; H -2.375 -1.158 0.841; H -1.349 -2.321 0.689; H 1.564 -2.146 0.848; H 1.231 -2.398 -0.651", "forms_compared_with_outer_waters": {"about": "Each is from its own search, and as DFT left it. Their free energies are by ωB97M-V and the learned potential's vibrations, and are unsure by about 10 kJ/mol. ", "forms": [{"form": "[InF(H₂O)₅]²⁺", "spin": "singlet", "shape": "octahedral", "donors": {"F": 1, "H₂O": 5}, "free_energy_kJ_per_mol": 0}, {"form": "[InF(H₂O)₇]²⁺", "spin": "singlet", "shape": "square antiprismatic", "donors": {"F": 1, "H₂O": 7}, "free_energy_kJ_per_mol": 41}]}, "its_clusters_with_outer_waters": [{"hydrogen_bonds_given_to_the_outer_waters": 10, "hydrogen_bonds_taken_from_them": 3, "ωB97M-V_charge_on_them_e": 0.7, "B3LYP-D4_bonds_to_the_centre_Å": {"F": [2.098], "H₂O": [2.169, 2.179, 2.209, 2.225, 2.242]}, "ωB97M-V_chemical_potential_less_that_with_no_outer_waters_kJ_per_mol": -61.3}], "the_first_cluster's_B3LYP-D4_atoms_Å": "In 0.000 0.000 0.000; F 1.429 1.119 -1.051; O -0.904 -0.555 -1.903; O -1.189 1.774 0.378; O 1.141 0.397 1.849; O -1.476 -1.219 1.168; O 1.185 -1.861 -0.286; H -1.335 0.183 -2.415; H -1.549 -1.321 -1.867; H -1.392 1.933 1.356; H -2.069 1.768 -0.090; H 1.959 -0.167 1.856; H 0.604 0.147 2.647; H -2.412 -1.054 0.858; H -1.304 -2.178 0.980; H 1.958 -1.885 0.329; H 0.622 -2.658 -0.123; O 0.332 2.929 -2.693; H 0.779 2.308 -2.069; H 0.195 3.743 -2.185; O -0.838 -3.617 0.117; H -1.502 -3.468 -0.601; H -0.942 -4.530 0.424; O -3.886 -0.843 0.078; H -3.888 0.060 -0.325; H -4.746 -0.962 0.507; O 3.248 -1.188 1.314; H 3.935 -1.599 1.858; H 3.702 -0.596 0.656; O -2.600 -2.576 -1.650; H -3.076 -2.919 -2.445; H -3.254 -2.087 -1.101; O -1.933 1.564 -3.176; H -2.131 1.517 -4.124; H -1.136 2.154 -3.075; O -3.500 1.634 -0.983; H -4.125 2.373 -0.928; H -3.093 1.672 -1.884; O -3.806 -3.582 -3.893; H -4.063 -2.906 -4.540; H -4.625 -4.073 -3.718; O 4.008 0.585 -0.566; H 4.405 0.213 -1.368; H 3.079 0.808 -0.816; O -1.802 2.162 2.899; H -1.454 1.359 3.342; H -2.777 2.018 2.844; O -0.715 -0.284 3.664; H -1.139 -0.826 2.964; H -0.640 -0.843 4.451; O -4.490 1.701 2.470; H -5.039 1.535 3.252; H -4.509 0.866 1.975"}], "run_times": ["a search by a learned potential (OrbMol-v2, with a cheap continuum), with single points by B3LYP-D4 in C-PCM water in PySCF, 3 runs (3 to 25 atoms): 18 to 256 s each on 8 vCPUs (AMD EPYC, Intel Xeon).", "relaxation of the likeliest forms by B3LYP-D4 in C-PCM water, in PySCF, 5 runs (17 to 25 atoms): 84 to 591 s each on 8 vCPUs (AMD EPYC, Intel Xeon).", "a search by a learned potential (OrbMol-v2, with a cheap continuum), with single points and forces by B3LYP-D4 in C-PCM water in PySCF, 2 runs (23 to 25 atoms): 382 to 411 s each on 8 vCPUs (AMD EPYC).", "relaxation of the likeliest forms by B3LYP-D4 in C-PCM water, in PySCF (3 atoms): 17 s on 4 vCPUs (AMD EPYC).", "vibrations by B3LYP-D4 in C-PCM water, in PySCF (3 atoms): 5 s on 4 vCPUs (AMD EPYC).", "def2-TZVPD single points in PySCF, in four functionals in SMD water, and in ωB97M-V also in C-PCM and a vacuum, 11 runs (1 to 25 atoms): 8 to 596 s each on 4 vCPUs (AMD EPYC, Intel Xeon).", "vibrations by B3LYP-D4 in C-PCM water, in PySCF, 6 runs (17 to 25 atoms): 167 to 566 s each on 16 vCPUs (AMD EPYC, Intel Xeon).", "a search of outer waters by a learned potential (OrbMol-v2, with a cheap continuum), 9 runs (37 to 61 atoms): 409 to 1,057 s each on 32 vCPUs (AMD EPYC, Intel Xeon).", "relaxation with outer waters by B3LYP-D4 in C-PCM water, in PySCF, 9 runs (37 to 61 atoms): 219 to 1,228 s each on 16 vCPUs (AMD EPYC, Intel Xeon).", "def2-TZVPD single points in PySCF, in three functionals in SMD water, 3 runs (53 to 55 atoms): 1,072 to 1,727 s each on 16 vCPUs (AMD EPYC).", "def2-TZVPD single points in PySCF, in three functionals in SMD water, 3 runs (59 to 61 atoms): 729 to 1,000 s each on 32 vCPUs (AMD EPYC, Intel Xeon).", "vibrations with outer waters by B3LYP-D4 in C-PCM water, in PySCF, 9 runs (37 to 55 atoms): 590 to 2,172 s each on 32 vCPUs (AMD EPYC, Intel Xeon).", "single point by B3LYP-D4 in C-PCM water, in PySCF (1 atoms): 10 s on 4 vCPUs (AMD EPYC).", "def2-TZVPD single points in PySCF, in three functionals in SMD water, 3 runs (37 atoms): 510 to 528 s each on 8 vCPUs (AMD EPYC)."]}